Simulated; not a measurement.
{"material": "Pm-3m FeNi₃(100) on I4/mcm W₅Si₃(100)", "family": "joints between two conductors", "design": {"substrate": "W5Si3", "film": "FeNi3", "fit": 1}, "method": "One abrupt interface between two stoichiometric slabs in vacuum, at 0 K, with the film strained to the substrate. Indices are on the axes of each space group's standard setting. Each crystal was relaxed beforehand in r²SCAN+rVV10 in VASP. The learned potential PET-MAD ranked its faces and endings, and with D3 chose the arrangement, and but for magnetic metals and some other magnets set the film's thinning and inner displacements and each slab's far face, which DFT holds as they are. r²SCAN+rVV10 in our DFT code (PAW, 480 eV, dipole correction) relaxed up to 6 Å on each side of the interface, and the same atoms of each slab alone, for up to three pairs of endings. The values are those of the pair with the highest work of separation less the cost of its two cuts, which is the potential's less what the bare slabs gain in DFT.", "check_against_measurements": {"summary": "The works were compared with published values for 30 pairs. The 6 pairs of solid elements, whose values rest on estimated surface energies, were 0.27 J/m² off (root mean square), but the 24 of a metal on a carbide, nitride or boride, mostly measured as liquid drops and then raised by 28% (the median by which the solid metals' calculated surface energies exceed their liquids' measured surface tensions), were 1.3 J/m² too high on average, and their differences hardly beat predicting none (1.15 against 1.26 J/m²). The work functions of 41 faces, nearly all of elements, were 0.31 eV off, and 0.11 eV too low on average. Works between other compounds, and the distance, are unchecked. About a fifth of the library was added after this comparison: most of its magnets, ordered alloys and semimetals, every crystal of over 24 atoms, and those with Pr, Nd or a noble gas.", "properties": {"work of separation": {"bar": "missed, with an error in a change of 1.18 J/m², against a bar of 0.45 and 1.44 for predicting no change", "least_change_taken_as_resolved": "1.45 J/m²"}, "contact potential": {"bar": "missed, with an error in a change of 0.41 eV, against a bar of 0.30 and 0.82 for predicting no change", "least_change_taken_as_resolved": "0.45 eV"}}}, "warnings": ["Nothing tests how far the two crystals would react in time, or whether this interface could be grown. Other faces, endings or oxygen contents can give very different values."], "substrate": {"formula": "W5Si3", "space_group": "I4/mcm", "lattice_lengths_A": [9.595, 9.595, 4.925], "face": "(100)", "cells_in_the_ending": 1, "outer_planes_before_relaxing": "W₂, Si₂ at 1.0 Å, W₂ at 1.9 Å, W₂Si₂ at 2.7 Å", "on_the_relaxed_bare_face": "each element's outermost atom lies at a depth of 0.0 Å for W and 0.5 Å for Si", "bare_work_function_eV": 4.41}, "film": {"formula": "FeNi3", "space_group": "Pm-3m", "lattice_lengths_A": [3.505, 3.505, 3.505], "face": "(100)", "cells_in_the_ending": 1, "outer_planes_before_relaxing": "Ni₂, FeNi at 1.8 Å", "on_the_relaxed_bare_face": "each element's outermost atom lies at a depth of 0.0 Å for Ni and 1.7 Å for Fe", "note": "The lattice lengths are the unstrained crystal's, and the bare levels the strained film's.", "bare_work_function_eV": 4.87}, "fit": "4 cells of FeNi₃(100) on 1 of W₅Si₃(100), with [011] along [001], in 47.3 Å² and 112 atoms; the film is strained by −0.6% and −3.2% in the plane and +2.1% along its normal", "values": {"work_of_separation_J_per_m2": 3.68, "shortest_distance_across_A": 2.39, "contact_potential_eV": 0.47}, "standard_errors": {}, "definitions": {"work_of_separation_J_per_m2": "The energy to part the interface into two relaxed slabs, with the film still strained.", "shortest_distance_across_A": "The shortest distance between an atom of the substrate and one of the film.", "contact_potential_eV": "The film's work function less the substrate's, on the bare faces that join."}, "search": ["the learned potential PET-MAD, with D3's dispersion, relaxed 32 placings of 2 pairs of endings, and has a work of separation of 3.37 J/m² for this one", "W₅Si₃ ends, before relaxing and in one cell of its face, in W₂, Si₂ at 1.0 Å, W₂ at 1.9 Å, W₂Si₂ at 2.7 Å", "FeNi₃ ends, before relaxing and in one cell of its face, in Ni₂, FeNi at 1.8 Å", "the potential has no spin, and was given Cr in place of Fe", "in the search, ferromagnetic FeNi₃ kept its bulk's structure throughout"], "other_endings": ["in the same DFT with FeNi₃ ending in FeNi, Ni₂ at 1.8 Å, which ranks 0.35 J/m² behind: contact potential +0.51 eV and work of separation 3.31 J/m², with a bare work function of 4.92 eV for FeNi₃ and Ni–Si nearest across (its joined cell's furthest atom, of W, moved 0.36 Å)"], "bonding": "shortest distance across 2.39 Å (Ni–Si, the film's atom first); contacts within 1.17 times their covalent radii and 0.7 Å of both atoms' shortest: Ni–Si 8.5 per nm² at 2.39 Å, Ni–W 16.9 per nm² at 2.45–2.57 Å", "structure": {"cell_A": [[4.925, 0.0, 0.0], [0.0, 9.595, 0.0], [0.0, 0.0, 43.2]], "symbols": "W W Si Si W W W W Si Si W W Si Si W W W W Si Si W W W W Si Si W W Si Si W W W W Si Si W W W W Si Si W W Si Si W W Fe Ni Ni Ni Fe Ni Ni Ni Fe Ni Ni Ni Fe Ni Ni Ni Fe Ni Ni Ni Fe Ni Ni Ni Fe Ni Ni Ni Fe Ni Ni Ni Fe Ni Ni Ni Fe Ni Ni Ni Fe Ni Ni Ni Fe Ni Ni Ni Fe Ni Ni Ni Fe Ni Ni Ni Fe Ni Ni Ni Fe Ni Ni Ni", "substrate_atoms": 48, "positions_from_the_learned_potential_A": [[0.0, 4.18, 7.34], [2.47, 5.42, 7.33], [2.46, 2.99, 7.98], [0.01, 6.6, 7.98], [2.46, 7.38, 9.0], [0.0, 2.22, 9.0], [1.23, 4.8, 9.72], [3.7, 4.8, 9.72], [1.23, 0.0, 9.36], [3.69, 0.0, 9.36], [2.46, 2.12, 10.37], [0.0, 7.48, 10.36], [2.47, 6.44, 11.31], [0.0, 3.16, 11.31], [2.46, 8.93, 11.72], [4.92, 0.66, 11.72], [0.0, 5.54, 12.31], [2.46, 4.06, 12.32], [4.93, 7.99, 12.83], [2.46, 1.61, 12.83], [4.93, 2.65, 13.72], [2.46, 6.94, 13.72], [3.69, 0.0, 14.44], [1.23, 0.0, 14.44], [3.69, 4.8, 14.44], [1.23, 4.8, 14.44], [4.93, 6.94, 15.17], [2.46, 2.65, 15.17], [0.0, 1.61, 16.06], [2.46, 7.98, 16.06], [0.0, 4.05, 16.56], [2.46, 5.54, 16.56], [2.46, 0.67, 17.15], [4.92, 8.92, 17.14], [2.47, 3.17, 17.57], [0.0, 6.42, 17.57], [2.46, 7.46, 18.54], [0.0, 2.13, 18.53], [1.23, 4.79, 19.18], [3.69, 4.79, 19.18], [1.23, 9.59, 19.47], [3.7, 9.59, 19.48], [2.46, 2.13, 19.82], [0.0, 7.46, 19.83], [2.46, 6.59, 21.05], [0.0, 3.0, 21.05], [4.92, 5.62, 21.52], [2.46, 3.97, 21.51], [2.46, 1.18, 35.87], [4.92, 1.18, 35.87], [3.69, 9.58, 34.08], [3.69, 2.38, 34.08], [2.46, 1.18, 32.29], [4.92, 1.18, 32.29], [3.69, 9.58, 30.5], [3.69, 2.38, 30.5], [2.46, 1.18, 28.71], [4.92, 1.18, 28.71], [3.69, 9.58, 26.92], [3.69, 2.38, 26.92], [2.46, 1.18, 25.13], [4.92, 1.18, 25.13], [3.69, 9.58, 23.34], [3.69, 2.38, 23.34], [2.46, 5.98, 35.87], [4.92, 5.98, 35.87], [3.69, 4.78, 34.08], [3.69, 7.18, 34.08], [2.46, 5.98, 32.29], [4.92, 5.98, 32.29], [3.69, 4.78, 30.5], [3.69, 7.18, 30.5], [2.46, 5.98, 28.71], [4.92, 5.98, 28.71], [3.69, 4.78, 26.92], [3.69, 7.18, 26.92], [2.46, 5.98, 25.13], [4.92, 5.98, 25.13], [3.69, 4.78, 23.34], [3.69, 7.18, 23.34], [4.92, 3.58, 35.87], [2.46, 3.58, 35.87], [1.23, 2.38, 34.08], [1.23, 4.78, 34.08], [4.92, 3.58, 32.29], [2.46, 3.58, 32.29], [1.23, 2.38, 30.5], [1.23, 4.78, 30.5], [4.92, 3.58, 28.71], [2.46, 3.58, 28.71], [1.23, 2.38, 26.92], [1.23, 4.78, 26.92], [4.92, 3.58, 25.13], [2.46, 3.58, 25.13], [1.23, 2.38, 23.34], [1.23, 4.78, 23.34], [4.92, 8.38, 35.87], [2.46, 8.38, 35.87], [1.23, 7.18, 34.08], [1.23, 9.58, 34.08], [4.92, 8.38, 32.29], [2.46, 8.38, 32.29], [1.23, 7.18, 30.5], [1.23, 9.58, 30.5], [4.92, 8.38, 28.71], [2.46, 8.38, 28.71], [1.23, 7.18, 26.92], [1.23, 9.58, 26.92], [4.92, 8.38, 25.13], [2.46, 8.38, 25.13], [1.23, 7.18, 23.34], [1.23, 9.58, 23.34]], "relaxed_positions_A": [[0.0, 4.18, 7.34], [2.47, 5.42, 7.33], [2.46, 2.99, 7.98], [0.01, 6.6, 7.98], [2.46, 7.38, 9.0], [0.0, 2.22, 9.0], [1.23, 4.8, 9.72], [3.7, 4.8, 9.72], [1.23, 0.0, 9.36], [3.69, 0.0, 9.36], [2.46, 2.12, 10.37], [0.0, 7.48, 10.36], [2.47, 6.44, 11.31], [0.0, 3.16, 11.31], [2.46, 8.93, 11.72], [4.92, 0.66, 11.72], [0.0, 5.54, 12.31], [2.46, 4.06, 12.32], [4.93, 7.99, 12.83], [2.46, 1.61, 12.83], [4.93, 2.65, 13.72], [2.46, 6.94, 13.72], [3.69, 0.0, 14.44], [1.23, 0.0, 14.44], [3.69, 4.8, 14.44], [1.23, 4.8, 14.44], [4.93, 6.94, 15.17], [2.46, 2.65, 15.17], [-0.0, 1.61, 16.06], [2.46, 7.99, 16.06], [-0.0, 4.05, 16.58], [2.46, 5.54, 16.58], [2.46, 0.67, 17.15], [4.92, 8.93, 17.15], [2.46, 3.15, 17.62], [-0.0, 6.44, 17.62], [2.46, 7.45, 18.54], [-0.0, 2.14, 18.54], [1.23, 4.8, 19.2], [3.69, 4.8, 19.2], [1.23, 9.59, 19.52], [3.69, 9.59, 19.52], [2.46, 2.13, 19.95], [-0.0, 7.46, 19.95], [2.46, 6.68, 21.02], [-0.01, 2.91, 21.02], [4.92, 5.49, 21.55], [2.46, 4.1, 21.55], [2.45, 1.19, 35.72], [4.92, 1.19, 35.72], [3.68, 9.59, 33.93], [3.68, 2.39, 33.93], [2.45, 1.19, 32.14], [4.92, 1.19, 32.14], [3.68, 9.59, 30.35], [3.68, 2.39, 30.35], [2.45, 1.19, 28.56], [4.92, 1.19, 28.56], [3.68, 9.59, 26.74], [3.68, 2.35, 26.79], [2.45, 1.2, 24.85], [4.92, 1.16, 24.92], [3.68, 9.59, 23.12], [3.7, 2.39, 23.01], [2.45, 5.99, 35.72], [4.92, 5.99, 35.72], [3.68, 4.79, 33.93], [3.68, 7.19, 33.93], [2.45, 5.99, 32.14], [4.92, 5.99, 32.14], [3.68, 4.79, 30.35], [3.68, 7.19, 30.35], [2.45, 5.99, 28.56], [4.92, 5.99, 28.56], [3.68, 4.79, 26.78], [3.68, 7.22, 26.79], [2.45, 6.09, 25.03], [4.92, 6.07, 25.09], [3.69, 4.79, 23.55], [3.67, 7.19, 23.02], [4.92, 3.59, 35.72], [2.45, 3.59, 35.72], [1.22, 2.39, 33.93], [1.22, 4.79, 33.93], [4.92, 3.59, 32.14], [2.45, 3.59, 32.14], [1.22, 2.39, 30.35], [1.22, 4.79, 30.35], [4.92, 3.59, 28.56], [2.45, 3.59, 28.56], [1.22, 2.35, 26.79], [1.22, 4.79, 26.78], [4.92, 3.48, 25.03], [2.45, 3.51, 25.09], [1.21, 2.39, 23.01], [1.22, 4.79, 23.55], [4.92, 8.39, 35.72], [2.45, 8.39, 35.72], [1.22, 7.19, 33.93], [1.22, 9.59, 33.93], [4.92, 8.39, 32.14], [2.45, 8.39, 32.14], [1.22, 7.19, 30.35], [1.22, 9.59, 30.35], [4.92, 8.39, 28.56], [2.45, 8.39, 28.56], [1.22, 7.22, 26.79], [1.22, 9.59, 26.74], [4.92, 8.38, 24.85], [2.45, 8.41, 24.92], [1.24, 7.19, 23.02], [1.22, 9.59, 23.12]], "largest_force_eV_per_A": 0.052}, "run_times": ["structure search with the learned potential PET-MAD and D3 (112 atoms): 171 s on 16 vCPUs (AMD EPYC).", "r²SCAN+rVV10 relaxation of a slab in our DFT code, 5 runs (48 to 112 atoms): 69 to 2,765 s each on 16 vCPUs (AMD EPYC, Intel Xeon).", "r²SCAN+rVV10 single point of a slab in our DFT code, 2 runs (112 atoms): 752 to 1,202 s each on 60 vCPUs (AMD EPYC, Intel Xeon).", "r²SCAN+rVV10 single point of a slab in our DFT code, 3 runs (48 to 64 atoms): 37 to 241 s each on 16 vCPUs (AMD EPYC, Intel Xeon)."]}